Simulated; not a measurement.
{"title": "Nb dissolved in Mo₃Si", "series": ["Guests in Mo₃Si, between the sites", "Guests in Mo₃Si, on the Mo site", "Guests in Mo₃Si, on the Si site", "Nb in silicides, between the sites", "Nb in silicides, on a metal's site", "Nb in silicides, on a non-metal's site"], "method": "Plane-wave PAW DFT in our DFT code, in a neutral periodic cell of the ideal crystal, of fixed size, at 0 K, with no zero-point energy or spin–orbit coupling. The learned potential PET-MAD-S 1.6 proposed starting structures, and gives none of the values. r²SCAN relaxed them with quicker settings: a 2×2×2 k-mesh, a smearing of 0.2 eV, coarser grids, larger cores for a host's late metals, and plane waves that fade out around 390 eV. r²SCAN's energies are single points at those structures, on a 5×5×5 mesh (interpolated from a coarser one) with that cutoff at 450 eV and a search for lower electronic and magnetic states, and are extrapolated from a smearing of 0.1 eV to none. PBEsol, RPBE and optB86b-vdW gave single points on the coarse mesh, with spin only where r²SCAN has moments and with those structures stretched to each one's own lattice, and take r²SCAN's correction for the mesh.", "definitions": "A solution energy is that of putting one guest atom in the crystal, and is positive where that costs energy. The guest comes from body-centred cubic Nb. A removed host atom goes to a reservoir at either of two limits. Each is where the host meets that pure element (body-centred cubic Mo; diamond-cubic Si) or, if that comes first, where the other element's vacancies cost nothing. Each method has its own limits, which are named as in r²SCAN. These are outer bounds, which ignore antisites, the host's other compounds and any that the guest would form. A relaxation volume is by how much the defect would swell a free crystal, from the cell's pressure. The strain energy is roughly what that swelling would take off the solution energy, and hasn't been taken off. A route's highest saddle includes the making of any vacancy, and so is its activation energy in equilibrium, along its easiest direction. Routes and sites that aren't listed aren't compared, and may be lower.", "known_errors": "These solution energies haven't been checked against measurements. Interstitials' barriers in compounds haven't been checked against measurements. In compounds, activation energies were on average 51% off the measured ones, and 9 of 10 were too high. That misses our mark for the values. In tests, a final mesh 1.6 times as dense moved 9 solution energies by 0.03 eV on average (0.9% of their size, and 0.06 eV at most). Cells of twice the size moved 15 solution energies by 0.05 eV on average (1.4% of their size, and 0.19 eV at most). VASP in our DFT code's place moved 9 solution energies by 0.01 eV on average (0.3% of their size, and 0.03 eV at most).", "host": {"name": "Mo₃Si", "structure": "Cr₃Si type (A15)", "space_group": "Pm-3n (223)", "r²SCAN lattice constants, Å": [4.884, 4.884, 4.884], "r²SCAN bulk modulus, GPa": 264, "supercell": "128 sites, at least 13.81 Å from their images", "formation energy, eV per atom": {"r²SCAN": -0.33, "PBEsol": -0.37, "RPBE": -0.31, "optB86b-vdW": -0.31}, "r²SCAN mean Bader charges, e": {"Mo": 0.21, "Si": -0.62}, "r²SCAN chemical potentials, in eV from the pure elements'": {"Mo-rich": {"Mo": 0.0, "Si": -1.32}, "Si-rich": {"Mo": -0.44, "Si": 0.0}}}, "sites": {"on the Mo site": {"solution energy, eV": {"against pure Mo": {"r²SCAN": -0.38, "PBEsol": -0.34, "RPBE": -0.33, "optB86b-vdW": -0.35}, "Mo-rich": {"r²SCAN": -0.38, "PBEsol": -0.34, "RPBE": -0.33, "optB86b-vdW": -0.35}, "Si-rich": {"r²SCAN": -0.83, "PBEsol": -0.83, "RPBE": -0.74, "optB86b-vdW": -0.75}}, "agreement": "r²SCAN, PBEsol, RPBE and optB86b-vdW put its value against pure Mo from -0.38 to -0.33 eV, a spread of 13% of r²SCAN's value.", "in r²SCAN": {"guest's nearest atoms' distances, Å": {"Mo": [2.46, 2.46, 3.0, 3.0, 3.0, 3.0, 3.0, 3.0, 3.0, 3.0], "Si": [2.75, 2.75, 2.75, 2.75]}, "guest's Bader charge, e": 0.8, "guest's Bader volume, Å³": 13.2, "guest's moment, μB": 0.0, "relaxation volume, Å³": 2.2, "those distances in the perfect crystal, Å": {"Mo": [2.44, 2.44, 2.99, 2.99, 2.99, 2.99, 2.99, 2.99, 2.99, 2.99], "Si": [2.73, 2.73, 2.73, 2.73]}, "guest's distance from the site, Å": 0.0, "largest move of a host atom, Å": 0.02, "strain energy of the fixed cell, eV": 0.0, "atoms around the guest (x y z from it, Å)": "Mo 2.46 0.00 0.00; Mo -2.46 0.00 0.00; Si 1.23 -2.45 0.00; Si 1.23 2.45 0.00; Si -1.23 0.00 -2.46; Si -1.23 0.00 2.46; Mo -1.22 -2.45 1.22; Mo -1.22 -2.45 -1.22; Mo -1.22 2.45 -1.22; Mo -1.22 2.45 1.22; Mo 1.22 1.22 -2.45; Mo 1.22 -1.22 -2.45; Mo 1.22 -1.22 2.45; Mo 1.22 1.22 2.45"}}, "on the Si site": {"solution energy, eV": {"against pure Si": {"r²SCAN": 2.28, "PBEsol": 2.43, "RPBE": 2.08, "optB86b-vdW": 2.13}, "Mo-rich": {"r²SCAN": 0.95, "PBEsol": 0.95, "RPBE": 0.86, "optB86b-vdW": 0.91}, "Si-rich": {"r²SCAN": 2.28, "PBEsol": 2.43, "RPBE": 2.08, "optB86b-vdW": 2.13}}, "agreement": "r²SCAN, PBEsol, RPBE and optB86b-vdW put its value against pure Si from 2.08 to 2.43 eV, a spread of 15% of r²SCAN's value.", "in r²SCAN": {"guest's nearest atoms' distances, Å": {"Mo": [2.79, 2.79, 2.79, 2.79, 2.79, 2.79, 2.79, 2.79, 2.79, 2.79, 2.79, 2.79]}, "guest's Bader charge, e": 0.67, "guest's Bader volume, Å³": 13.7, "guest's moment, μB": 0.0, "relaxation volume, Å³": 8.2, "those distances in the perfect crystal, Å": {"Mo": [2.73, 2.73, 2.73, 2.73, 2.73, 2.73, 2.73, 2.73, 2.73, 2.73, 2.73, 2.73]}, "guest's distance from the site, Å": 0.0, "largest move of a host atom, Å": 0.06, "strain energy of the fixed cell, eV": 0.03, "atoms around the guest (x y z from it, Å)": "Mo -1.23 0.00 -2.50; Mo 1.23 0.00 2.50; Mo -1.23 0.00 2.50; Mo 1.23 0.00 -2.50; Mo -2.50 -1.23 0.00; Mo 0.00 -2.50 1.23; Mo 2.50 1.23 0.00; Mo 0.00 2.50 -1.23; Mo 0.00 2.50 1.23; Mo 0.00 -2.50 -1.23; Mo -2.50 1.23 0.00; Mo 2.50 -1.23 0.00"}}, "added, as an interstitial": {"solution energy, eV": {"r²SCAN": 7.39, "PBEsol": 7.33, "RPBE": 6.83, "optB86b-vdW": 6.99}, "agreement": "r²SCAN, PBEsol, RPBE and optB86b-vdW put it from 6.83 to 7.39 eV, a spread of 8% of r²SCAN's value.", "in r²SCAN": {"form": "The guest is on a site of Mo, 0.03 Å from its centre. An atom of Mo (2.8 Å from the guest) lies off the sites, 2.28 Å from an atom of Si.", "guest's nearest atoms' distances, Å": {"Mo": [2.47, 2.56, 2.81, 2.97, 3.0, 3.0, 3.01, 3.04, 3.07, 3.08], "Si": [2.77, 2.79, 2.81, 2.9]}, "guest's Bader charge, e": 0.85, "guest's Bader volume, Å³": 13.5, "guest's moment, μB": 0.0, "relaxation volume, Å³": 28.0, "atoms around the guest (x y z from it, Å)": "Mo -0.01 -0.01 -2.47; Mo 0.49 -0.29 2.50; Si 0.00 -2.47 -1.26; Si 0.03 2.45 -1.34; Si 2.58 -0.01 1.13; Mo -1.44 0.99 2.21; Si -2.75 -0.31 0.87; Mo 1.22 2.43 1.20; Mo 2.44 1.22 -1.25; Mo -1.20 -2.49 1.18; Mo 2.44 -1.25 -1.25; Mo -2.46 1.24 -1.29; Mo 1.26 -2.54 1.17; Mo -2.45 -1.26 -1.37; Mo -1.16 2.91 0.90", "strain energy of the fixed cell, eV": 0.35}}}, "compared": {"Mo-rich": {"lowest of these sites": {"r²SCAN": "Mo site", "PBEsol": "Mo site", "RPBE": "Mo site", "optB86b-vdW": "Mo site"}, "each route's highest saddle over the guest on its lowest site, eV": {"as an interstitial": {"r²SCAN": 9.46, "PBEsol": 9.23, "RPBE": 8.72, "optB86b-vdW": 8.89}, "by Mo vacancies": {"r²SCAN": 5.52, "PBEsol": 5.55, "RPBE": 5.03, "optB86b-vdW": 5.23}}, "lowest of these routes": {"r²SCAN": "by Mo vacancies", "PBEsol": "by Mo vacancies", "RPBE": "by Mo vacancies", "optB86b-vdW": "by Mo vacancies"}}, "Si-rich": {"lowest of these sites": {"r²SCAN": "Mo site", "PBEsol": "Mo site", "RPBE": "Mo site", "optB86b-vdW": "Mo site"}, "each route's highest saddle over the guest on its lowest site, eV": {"as an interstitial": {"r²SCAN": 9.9, "PBEsol": 9.72, "RPBE": 9.13, "optB86b-vdW": 9.29}, "by Mo vacancies": {"r²SCAN": 5.08, "PBEsol": 5.06, "RPBE": 4.62, "optB86b-vdW": 4.82}}, "lowest of these routes": {"r²SCAN": "by Mo vacancies", "PBEsol": "by Mo vacancies", "RPBE": "by Mo vacancies", "optB86b-vdW": "by Mo vacancies"}}}, "run_times": ["r²SCAN relaxation of the perfect supercell, in our DFT code (128 atoms): 153 s on 16 vCPUs (Intel Xeon).", "r²SCAN single points at the full cutoff, on the fine mesh with a search for lower electronic states, and on the coarse mesh, in our DFT code, 8 runs (128 to 129 atoms): 40 to 46 s each on one H100.", "single points in PBEsol, RPBE, optB86b-vdW, in our DFT code, 4 runs (128 to 129 atoms): 11 to 33 s each on one H100.", "relaxations of a reference crystal or molecule in each functional, in our DFT code, 8 runs (1 to 8 atoms): 4 to 21 s each on 8 vCPUs (AMD EPYC).", "a search for single sites' forms with the learned potential PET-MAD-S 1.6, which only proposes structures, 2 runs (128 atoms): 73 to 81 s each on 4 vCPUs (AMD EPYC).", "r²SCAN relaxations of one site, in our DFT code, 2 runs (128 atoms): 287 to 348 s each on 8 vCPUs (AMD EPYC 9755).", "a search for forms and paths with the learned potential PET-MAD-S 1.6, which only proposes structures, 2 runs (129 atoms): 1,697 to 4,584 s each on 8 vCPUs (AMD EPYC, Intel Xeon).", "a stretch of the search for the lowest path, which is many r²SCAN relaxations and elastic bands, in our DFT code (129 atoms): 756 s on one H100."]}